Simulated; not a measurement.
{"formula": "YTaO4", "space_group": "P2/c", "property": "relaxed structure and ground state", "method": {"name": "MS2", "program": "VASP 6.6.1", "in_general": "The crystal is relaxed with density functional theory in VASP, a plane-wave PAW code, using MS2, a meta-GGA functional, with spin. DFT starts from a learned potential's guess (PET-MAD or PET-OMat) where that lies near the starting structure, and from the starting structure too where the guess goes far. A few collinear magnetic orders are tried wherever a moment survives, and the relaxation keeps the starting symmetry unless such an order lowers it. All this is at 0 K, for perfectly ordered crystals, without zero-point energy, spin–orbit coupling, a Hubbard U or long-range dispersion forces. VASP gives the energies, forces and stresses, and our own optimiser moves the atoms and the cell, with the stress corrected for the finite cutoff. In our tests, runs on one structure settled in states up to 0.17 eV per atom apart, and volumes were up to 8% too small."}, "structure": {"cell": {"a": 5.111, "b": 5.457, "c": 5.296, "beta": 96.69}, "sites": [["Y", "2e", 0, 0.2338, 0.25], ["Ta", "2f", 0.5, 0.6931, 0.25], ["O", "4g", 0.2508, 0.0841, 0.6004], ["O", "4g", 0.2683, 0.4368, 0.9935]], "relaxed_in": "MS2", "starting_structure": "a measured one from the Crystallography Open Database", "before_relaxation": {"space_group": "P2/c", "cell": {"a": 5.111, "b": 5.451, "c": 5.298, "beta": 96.45}, "sites": [["Y", "2e", 0, 0.2342, 0.25], ["Ta", "2f", 0.5, 0.6944, 0.25], ["O", "4g", 0.252, 0.084, 0.602], ["O", "4g", 0.268, 0.434, 0.989]]}}, "values": {"volume_Å3_per_atom": 12.23, "density_g_per_cm3": 7.56, "formation_energy_eV_per_atom": -3.343, "band_gap_eV": 4.34, "least_direct_gap_eV": 4.74, "magnetic_order": "none"}, "measured": ["Measured at an unlisted temperature: a = 5.111 Å, b = 5.451 Å, c = 5.298 Å and β = 96.45° (Brixner and Chen, Journal of the Electrochemical Society 130, 2435, 1983; COD 1535553). The relaxed volume is the same. In the measured cell, the relaxed fractional coordinates put every atom within 0.03 Å of its measured place."], "notes_on_the_results": {"notes": ["Relaxed YTaO₄: space group P2/c, 12 atoms in the primitive cell, 12.23 Å³ per atom, 7.56 g/cm³", "Neighbours: Y has 8 O at 2.28 to 2.52 Å. Ta has 6 O (2 at 1.87, 2 at 1.98 and 2 at 2.20 Å). O1 has 1 Ta at 1.87 Å and 2 Y at 2.28 and 2.35 Å. O2 has 2 Ta at 1.98 and 2.20 Å and 2 Y at 2.32 and 2.52 Å. The shortest Ta–Ta distance is 3.38 Å, Y–Ta 3.48 Å and Y–Y 3.68 Å.", "Formation energy: −3.343 eV per atom, from hcp Y (space group P6_3/mmc, ferromagnetic in MS2, unlike the real metal), bcc Ta (space group Im-3m) and O₂ molecules.", "Magnetism: no moments survive from a start with parallel spins.", "Band gap (MS2): 4.34 eV, indirect, from Γ to a point near k = (0.34, 0.5, 0.35). The least direct gap is 4.74 eV, at a point near k = (0.27, 0.32, 0.3). Here k is in the reciprocal axes of the conventional cell."]}, "run_times": {"this_calculation": ["VASP, MS2 single point, 2 runs (12 atoms): 6.2 min (150 k-points) and 7.6 min (36 k-points, spin-polarised, light settings) on 4 vCPUs (AMD EPYC).", "The learned potential PET-OMat, finite-difference Hessian to precondition DFT's relaxation (12 atoms): 10 s on 4 vCPUs (AMD EPYC).", "VASP, MS2 relaxation (12 atoms, 36 k-points, 3 steps): 2.5 min on 16 vCPUs (AMD EPYC).", "VASP, MS2 single point with band energies (12 atoms, 72 k-points, bands at 231 k-points): 10 min on 16 vCPUs (AMD EPYC).", "Together these used 4.4 vCPU-hours."]}}